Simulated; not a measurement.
{"formula": "Ca2Pt4AgGe3", "space_group": "P-4m2", "property": "orbital make-up of the electronic states", "method": {"name": "r²SCAN, with Löwdin's projections of the states", "program": "our DFT code", "known_error": "In our tests on 61 crystals, our DFT code and VASP agreed within 0.05 eV on a centre and 1 point on a share nine times in ten, but another choice of orbitals often changes a share by 10 to 60% of itself, and typically moves a centre by 0.1 eV, or by 0.3 for an early metal's d and 0.7 for a metal's p."}, "notes": ["Our DFT code projects the states on free atoms' orbitals, made orthogonal by Löwdin's method, and our own script averages over energy, so counts and shares are approximate.", "A shell's centre is the mean energy of the middle 80% of its filled states, over all its element's atoms, and its marks are the means around their 10% and 90% points. Its count includes its share of the bonds, so a formally empty shell has one too.", "Energies are from the Fermi level, and states are counted down to −12 eV, or −17 for Ge 4s and Ge 4p. A shell may have gaps between its marks, so its centre is a mean and needn't be a level. Weight in a distant band can pull a mark far out, and the centre too.", "Densities of states are of both spins, and are converged to about 5%, except beside narrow peaks and in dips. Those at the Fermi level are averaged over about 0.1 eV, so beside a steep edge they take in its tail.", "The rest of the states lies in shells that aren't named, such as most elements' outer s, or in no orbital, as between the atoms. Most metals' empty p shells aren't projected on, so their neighbours' counts and shares take in part of that weight.", "The empty d shell of Ca is projected on for the shares, and not for the counts.", "The d shell of Ca is wide enough to take in part of the neighbours' states, so its weight at the Fermi level can be too high.", "These states are calculated without spin–orbit coupling, which would split Pt 5d."], "structure": {"cell": {"a": 4.2, "c": 10.789}, "sites": [["Ca", "2g", 0, 0.5, 0.2519], ["Pt", "1a", 0, 0, 0], ["Pt", "1b", 0.5, 0.5, 0], ["Pt", "2g", 0, 0.5, 0.6501], ["Ag", "1c", 0.5, 0.5, 0.5], ["Ge", "1d", 0, 0, 0.5], ["Ge", "2g", 0, 0.5, 0.8714]], "relaxed_in": "r²SCAN", "starting_structure": "a calculated one from the Alexandria database"}, "values": {"filled_shells": {"Pt 5d": {"electrons_per_atom": 9.1, "centre_eV": -3.71, "lower_mark_eV": -5.7, "upper_mark_eV": -2.0}, "Ag 4d": {"electrons_per_atom": 9.8, "centre_eV": -4.99, "lower_mark_eV": -5.9, "upper_mark_eV": -2.6}, "Ge 4s": {"electrons_per_atom": 1.6, "centre_eV": -9.24, "lower_mark_eV": -10.9, "upper_mark_eV": -2.5}, "Ge 4p": {"electrons_per_atom": 3.1, "centre_eV": -3.95, "lower_mark_eV": -6.4, "upper_mark_eV": -0.6}}, "states_at_the_fermi_level_per_eV_per_atom": 0.49, "mean_states_per_eV_per_atom_in_ranges_from_the_fermi_level": {"−1.5 to 0 eV": 0.37, "−0.3 to 0 eV": 0.5, "0 to 0.3 eV": 0.47, "0 to 1.5 eV": 0.42}, "shares_at_the_fermi_level_percent": {"Pt 5d": 36, "Ge 4p": 34, "Ca 3d": 12, "Ge 4s": 3, "Ag 4d": 1, "the rest": 14}, "states_at_the_fermi_level_per_eV_per_atom_of_its_element": {"Ca 3d": 0.29, "Pt 5d": 0.45, "Ag 4d": 0.072, "Ge 4s": 0.047, "Ge 4p": 0.55}}, "ground_state": {"method": "r²SCAN", "program": "our DFT code", "energy_above_hull_meV_per_atom": 52, "magnetic_order": "none"}, "notes_on_the_results": {"notes": ["Within 1.5 eV of the Fermi level the density of states, per eV and atom and averaged over about 0.1 eV, is highest (0.54) at −0.10 eV. Within 1.5 eV of the Fermi level it is lowest (0.27) at −1.30 eV."]}, "run_times": {"this_property": ["Our DFT code, r²SCAN single point with density of states, 2 runs (10 atoms, 324 k-points, 1,536-point k-mesh for the density of states): 31 to 38 s each on 16 vCPUs (AMD EPYC).", "Of these, the runs added for the analysis of the shells (methods run: r²SCAN) used 8.3 vCPU-minutes.", "Of these, the runs added for the analysis of the Fermi level (methods run: r²SCAN) used 10 vCPU-minutes.", "A calculation may also rest on runs that weren't added for it."]}}